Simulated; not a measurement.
{"material": "amorphous Mg₅₄Ti₂₁Fe₁₈Ni₇", "nominal_atomic_percent": {"Fe": 18.0, "Mg": 54.0, "Ni": 7.0, "Ti": 21.0}, "how_its_cells_were_made": "The learned potential PET-OMat-S 1.0 cooled 6 melts of about 100 atoms (starting temperature 1500 to 1600 K) at 16 to 18 K/ps, with its pressure corrected to DFT's, to 45% of their starting temperature, and then to 300 K in a few ps. VASP, in r²SCAN at one k-point, with collinear spin from a ferromagnetic start, then relaxed each glass's atoms and volume at 0 K. So fast a quench leaves more disorder than a real glass has, and the composition may really crystallise or unmix.", "caution": "Some of these results are doubtful; see the notes after them.", "cell": "Number 3 of 6. One cell's values scatter about the glass's.", "atoms_in_the_cell": {"Fe": 18, "Mg": 54, "Ni": 7, "Ti": 21}, "structure": {"method": "A learned potential's quench, relaxed in r²SCAN by VASP.", "cubic_cell_side_angstrom": 12.221, "positions_angstrom": {"Fe": [[5.96, 5.89, 4.87], [9.52, 0.06, 8.47], [0.3, 2.78, 8.98], [10.57, 1.89, 9.88], [11.57, 6.71, 10.11], [11.01, 10.38, 8.62], [9.68, 5.39, 8.18], [4.41, 5.98, 3.06], [7.47, 2.1, 7.09], [8.51, 6.24, 4.01], [5.11, 10.9, 1.04], [3.32, 8.88, 8.05], [2.61, 8.61, 5.65], [7.62, 4.1, 8.38], [7.06, 4.57, 3.23], [9.92, 2.75, 5.16], [4.59, 8.09, 4.18], [2.16, 1.78, 10.12]], "Mg": [[5.13, 2.0, 9.02], [7.78, 11.98, 1.22], [4.94, 10.16, 5.98], [11.29, 10.61, 6.14], [5.71, 1.54, 12.08], [6.77, 4.11, 10.91], [4.35, 8.96, 10.94], [8.33, 5.3, 0.81], [10.22, 11.85, 11.13], [5.19, 0.77, 2.73], [1.02, 4.48, 10.95], [6.75, 11.89, 7.8], [2.44, 1.64, 7.38], [7.62, 6.63, 7.05], [3.31, 10.57, 3.41], [2.59, 4.35, 8.4], [8.81, 8.56, 2.43], [5.34, 4.22, 1.25], [4.88, 6.26, 9.46], [3.77, 11.45, 8.66], [1.93, 11.22, 6.21], [0.37, 3.4, 6.35], [7.03, 8.98, 0.11], [1.98, 9.48, 0.58], [2.8, 5.16, 5.24], [7.94, 6.63, 10.03], [2.81, 1.93, 0.89], [11.32, 4.27, 0.89], [6.14, 8.9, 8.48], [9.87, 7.57, 12.01], [3.82, 3.8, 11.01], [10.02, 8.15, 5.22], [2.12, 7.37, 3.02], [9.29, 10.98, 3.84], [5.24, 4.15, 6.99], [3.46, 6.41, 0.22], [0.98, 12.07, 1.98], [11.06, 10.1, 1.21], [0.45, 6.91, 5.6], [2.37, 1.91, 4.03], [5.05, 1.03, 5.81], [3.18, 11.8, 11.49], [9.07, 2.41, 12.21], [0.47, 6.97, 0.37], [11.9, 0.89, 4.57], [11.04, 6.65, 2.86], [6.32, 11.36, 10.67], [10.33, 1.2, 2.24], [2.18, 4.46, 2.05], [8.52, 9.96, 6.85], [4.95, 3.4, 4.06], [0.38, 9.58, 3.8], [12.15, 4.06, 3.76], [8.72, 9.76, 9.86]], "Ni": [[2.27, 6.75, 7.53], [6.02, 6.53, 12.12], [7.35, 2.53, 1.91], [0.55, 11.35, 11.72], [0.46, 2.31, 1.98], [2.01, 9.77, 10.03], [7.05, 11.7, 5.09]], "Ti": [[12.16, 5.55, 8.19], [6.98, 8.24, 4.81], [7.8, 4.04, 5.61], [10.36, 7.82, 8.28], [0.11, 1.69, 11.73], [4.62, 8.6, 1.72], [9.9, 3.05, 7.65], [7.72, 1.64, 4.04], [6.5, 6.88, 2.34], [11.67, 0.93, 7.57], [8.08, 1.72, 9.57], [9.17, 0.55, 6.1], [6.33, 10.23, 3.15], [4.53, 7.18, 6.52], [10.2, 5.28, 5.8], [1.81, 7.22, 9.89], [0.76, 11.82, 9.44], [0.77, 8.84, 7.89], [9.34, 3.88, 3.12], [11.85, 9.26, 10.55], [10.25, 4.35, 10.25]]}}, "density": {"method": "The volume that VASP's r²SCAN gave after the learned potential's quench.", "known_error": "Against 31 measured amorphous metals it was 3% high on average, and its root-mean-square error in a change was 9%.", "g_per_cm3": 3.4}, "notes_on_the_results": {"caution": ["Some or all of this alloy's cells have partly unmixed, into domains about as wide as a cell. So the values can depend on the cell's size, and needn't be a uniform glass's."]}}